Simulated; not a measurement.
{"formula": "TiO2", "space_group": "I4_1/amd", "property": "a dopant's or impurity's charge states, levels and formation energy", "of": {"defect": "Sc on Ti's site"}, "series": ["Guests on Ti's site in TiO2 (I4_1/amd)", "Sc on Ti's site in different crystals"], "results": {"r²SCAN": {"method": {"name": "r²SCAN supercell at one k-point, searched from several starting structures in PBEsol, corrected for its size, and set against HSE06's band edges, with the energies of the states that are stable or nearly so from a larger supercell of 144 atoms", "program": "VASP 6.6.1 for the supercells and the alignment of the band edges, and our DFT code for the host's permittivities, gap in HSE06 and competing phases, with our own scripts for the search, the relaxations and the size correction", "known_error": "As it's run here, 23 levels of single acceptors were 0.20 eV from measured ones on average, or 48% of their mean depth, and mostly too deep. It gave no value for 1 more, which may be the harder ones. The tests of the method as it's run here weren't blind: the calculation, and our rules for which values count, were refined after results on those cases had been seen, though nothing was fitted to them. With earlier builds and no larger supercell, a blind test missed our pass mark on 15 acceptors, whose depths were 0.20 eV from measured ones on average (75% of the mean depth), and mostly too large. Formation energies were checked only for 8 interstitial 3d metals in Si, and were 0.43 eV (16%) from measured ones on average, and mostly too low.", "formation_energies": "They are VASP's, all lowered by 0.03 eV, which is our DFT code's difference from it on single points at a charge of −1, each with its own elements. That is because VASP's PAW files here are lighter. At a charge of +3 the shifted energy still lies about 0.15 eV above our DFT code's."}, "values": {"host_band_gap_in_HSE06_eV": 3.63, "stable_charges": [1, -1], "further_charges_may_be_stable": true, "transition_levels": [{"charges": "+1/-1", "above_valence_band_eV": 0.73, "below_conduction_band_eV": 2.9}], "formation_energy_with_fermi_level_at_valence_band_top_eV": {"+1": 1.23, "-1": 2.69}, "formation_energy_with_fermi_level_in_mid_gap_eV": 0.88, "growth_for_these_energies": {"favours_the_defect": "most", "chemical_potentials_from_elements_at_0_K_eV": {"Sc": -8.03, "Ti": -7.8}, "in_equilibrium_with": ["O₂ gas at 1000 K and 1 bar", "solid Sc₂TiO₅ from the Materials Project"]}}, "bader_charges": {"method": "Bader's partition of r²SCAN's density in our DFT code, on VASP's structures and spins, in units of e. They are usually much smaller than formal charges.", "by_the_cell's_charge": {"+3": {"guest": 2.09, "atom_that_it_replaces": 2.37, "nearest_neighbours": [{"element": "O", "count": 5, "mean_charge": -1.09, "in_the_perfect_crystal": -1.19}]}, "+1": {"guest": 2.12, "atom_that_it_replaces": 2.37, "nearest_neighbours": [{"element": "O", "count": 6, "mean_charge": -1.11, "in_the_perfect_crystal": -1.19}]}, "−1": {"guest": 2.11, "atom_that_it_replaces": 2.37, "nearest_neighbours": [{"element": "O", "count": 6, "mean_charge": -1.21, "in_the_perfect_crystal": -1.19}]}}}, "second_code": {"method": "Our DFT code repeated the stable states in r²SCAN as single points on VASP's structures and spins, with its own PAW files and its own energies of the elements. It then searched each for a lower electronic state, with the spin free and the atoms held. The structures, the band edges, any change in a larger supercell and any hydrogen-like estimate are taken from the first calculation, so those aren't checked.", "levels_above_valence_band": {"(+1/−1)": {"VASP_eV": 0.73, "dft_eV": 0.78, "difference_as_percent_of_the_gap": 1.3}}, "formation_energy_from_the_elements_in_mid_gap": {"VASP_eV": 0.69, "dft_eV": 0.65, "difference_as_percent": -5.0}, "search_by_charge": {"+3": "It found no state more than 0.05 eV lower.", "+1": "It found no state more than 0.05 eV lower.", "−1": "It found no state more than 0.05 eV lower."}}}, "HSE06": {"method": {"name": "HSE06 supercell at one k-point, with the atoms relaxed from where r²SCAN left them after a search in PBEsol, and also from where the other hybrid did, and corrected for its size, with r²SCAN's changes of energy in a larger supercell of 144 atoms", "program": "Our DFT code, after the semilocal runs in VASP 6.6.1, with our own scripts for the search, the relaxations and the size correction", "known_error": "As it's run here, 22 levels of single acceptors were 0.12 eV from measured ones on average, or 29% of their mean depth. It gave no value for 2 more, which may be the harder ones. The tests of the method as it's run here weren't blind: the calculation, and our rules for which values count, were refined after results on those cases had been seen, though nothing was fitted to them."}, "values": {"host_band_gap_eV": 3.67, "stable_charges": [1, -1], "further_charges_may_be_stable": true, "transition_levels": [{"charges": "+1/-1", "above_valence_band_eV": 0.97, "below_conduction_band_eV": 2.7}]}}, "DD-RSH-CAM": {"method": {"name": "DD-RSH-CAM supercell at one k-point, with the atoms relaxed from where r²SCAN left them after a search in PBEsol, and also from where the other hybrid did, and corrected for its size, with r²SCAN's changes of energy in a larger supercell of 144 atoms", "program": "Our DFT code, after the semilocal runs in VASP 6.6.1, with our own scripts for the search, the relaxations and the size correction", "known_error": "As it's run here, 20 levels of single acceptors were 0.53 eV from measured ones on average, or 122% of their mean depth, and mostly too deep. We count that as a miss. It gave no value for 4 more, which may be the harder ones. The tests of the method as it's run here weren't blind: the calculation, and our rules for which values count, were refined after results on those cases had been seen, though nothing was fitted to them."}, "values": {"host_band_gap_eV": 4.66, "stable_charges": [2, 0, -1], "further_charges_may_be_stable": true, "transition_levels": [{"charges": "+2/0", "above_valence_band_eV": 1.47, "below_conduction_band_eV": 3.19}, {"charges": "0/-1", "above_valence_band_eV": 1.55, "below_conduction_band_eV": 3.11}], "capture_of_a_carrier": {"charge_before": 0, "captures": "electron", "zero_phonon_line_eV": 3.11, "relaxation_energy_eV": 1.64, "mean_phonon_energy_meV": 59, "huang_rhys_factor": 27.6, "classical_barrier_to_nonradiative_capture_eV": 0.33, "emission_peak_if_radiative_eV": 1.47, "emission_width_at_300_K_eV": 0.81}}}}, "agreement": "The functionals r²SCAN, HSE06 and DD-RSH-CAM agree that this defect can turn positive (a donor level) or negative (an acceptor level), but not on its charges: in r²SCAN and HSE06 it is stable at a charge of +1 and −1; in DD-RSH-CAM at +2, 0 and −1. A level counts here however deep it is, and needn't dope the crystal. In r²SCAN and HSE06 a state at a disputed charge isn't counted, so that difference may not be real. Further charges may be stable in each. The one level that can be compared is (+1/−1): r²SCAN and HSE06 put it 20% and 26% of the way up their gaps, and differ by 6% of the gap. These results aren't independent: the hybrids start from r²SCAN's structures and spins, or from each other's, and try no other charge, and r²SCAN takes HSE06's band edges.", "formation_energy_from_the_elements_in_mid_gap": {"about": "The guest comes from its element at 0 K, and any atom that it replaces returns to its own, so no compound limits their chemical potentials. The Fermi level is in the middle of HSE06's gap, and each method has its own lowest charge there. The elements have r²SCAN's structures and magnetic orders in each method, but for weak moments and moves worth under 0.05 eV, and any change that r²SCAN found in a larger supercell is added in each. Unless it's noted otherwise, the r²SCAN and rev-vdW-DF2 values are VASP's, shifted by our DFT code's difference from it on single points in r²SCAN. The HSE06 value comes from the same code and supercells as its levels, with no dispersion forces. The rev-vdW-DF2 value comes from single points in VASP on r²SCAN's structures and spins, at each charge within 0.5 eV of the lowest in r²SCAN. HSE06's and rev-vdW-DF2's formation energies haven't been checked against measurements. HSE06's value rests on elemental Sc and Ti, and a hybrid is poorly suited to a metal with partly filled d bands.", "r²SCAN": {"program": "VASP, shifted towards our DFT code", "charge": -1, "energy_eV": 0.65}, "HSE06": {"program": "our DFT code", "charge": -1, "energy_eV": 0.67, "by_charge_with_fermi_level_at_valence_band_top_eV": {"+1": 0.57, "−1": 2.5}}, "rev-vdW-DF2": {"program": "VASP, shifted towards our DFT code", "charge": -1, "energy_eV": 0.51}, "agreement": {"on_the_sign": "they agree", "spread_eV": 0.16, "spread_as_percent_of_the_mean_size": 26}}, "explaining_quantities": {"about": "These are for the first supercell, and the charges that came out stable, except those whose energy is only an estimate. Each functional relaxes from the last one's structure, and stops once it's predicted to gain under 8 meV more (16 in r²SCAN, after its first step), so distances may be a few hundredths of an Å off its own minimum, or still the last one's. One k-point can split bonds that should be equal, by as much as 6% for a soft centre in a narrow gap, and so a splitting of that size doesn't show a real distortion. A guest's move off its site may be false too. Orbitals are Kohn–Sham ones at the supercell's one k-point, which misses the band edges, and count from that functional's own valence-band top with no correction for the cell's charge, so they aren't transition levels. The nearest atoms needn't all be bonded.", "host_band_edges_on_r²SCAN's_structure_with_the_mean_potentials_aligned": {"r²SCAN": {"valence_band_top_eV": 0.0, "conduction_band_bottom_eV": 2.51}, "HSE06": {"valence_band_top_eV": -0.63, "conduction_band_bottom_eV": 3.0}}, "host_static_permittivity_in_r²SCAN_principal_values": [27.2, 58.1, 58.1], "r²SCAN": {"moments_and_shares": "within VASP's atomic spheres", "nearest_atoms_of_the_replaced_atom_Å": {"O": [1.93, 1.93, 1.93, 1.93, 1.99, 1.99]}, "by_charge": {"+3": {"is_settled": false, "nearest_atoms_Å": {"O": [1.93, 1.96, 2.03, 2.06, 2.19, 2.49]}, "guest_off_its_site_Å": 0.14, "largest_move_of_a_host_atom_Å": 1.38, "the_cell's_moment_μB": 0, "highest_filled_orbital": {"eV": -0.03, "percent_on_the_guest": 0}, "lowest_empty_orbital": {"eV": 2.71, "percent_on_the_guest": 3}}, "+1": {"nearest_atoms_Å": {"O": [2.0, 2.03, 2.05, 2.05, 2.08, 2.31]}, "guest_off_its_site_Å": 0.09, "largest_move_of_a_host_atom_Å": 0.8, "the_cell's_moment_μB": 0, "highest_filled_orbital": {"eV": -0.09, "percent_on_the_guest": 1}, "lowest_empty_orbital": {"eV": 2.97, "percent_on_the_guest": 0}}, "-1": {"no_atom_moved_in_this_functional": true, "nearest_atoms_Å": {"O": [2.02, 2.02, 2.02, 2.02, 2.11, 2.12]}, "guest_off_its_site_Å": 0.0, "largest_move_of_a_host_atom_Å": 0.13, "the_cell's_moment_μB": 0, "highest_filled_orbital": {"eV": -0.08, "percent_on_the_guest": 0}, "lowest_empty_orbital": {"eV": 2.97, "percent_on_the_guest": 0}}}}, "HSE06": {"moments_and_shares": "Hirshfeld's and Voronoi's, in our DFT code", "nearest_atoms_of_the_replaced_atom_Å": {"O": [1.94, 1.94, 1.93, 1.93, 1.98, 1.98]}, "by_charge": {"+3": {"is_settled": false, "nearest_atoms_Å": {"O": [1.92, 1.96, 2.02, 2.05, 2.19, 2.49]}, "guest_off_its_site_Å": 0.17, "largest_move_of_a_host_atom_Å": 1.37, "the_cell's_moment_μB": 0, "highest_filled_orbital": {"eV": 0.05, "percent_on_the_guest": 0}, "lowest_empty_orbital": {"eV": 4.23, "percent_on_the_guest": 0}}, "+1": {"nearest_atoms_Å": {"O": [2.01, 2.04, 2.06, 2.06, 2.07, 2.33]}, "guest_off_its_site_Å": 0.1, "largest_move_of_a_host_atom_Å": 0.85, "the_cell's_moment_μB": 0, "highest_filled_orbital": {"eV": -0.03, "percent_on_the_guest": 1}, "lowest_empty_orbital": {"eV": 4.18, "percent_on_the_guest": 0}}, "-1": {"nearest_atoms_Å": {"O": [2.04, 2.04, 2.04, 2.04, 2.11, 2.11]}, "guest_off_its_site_Å": 0.0, "largest_move_of_a_host_atom_Å": 0.13, "the_cell's_moment_μB": 0, "highest_filled_orbital": {"eV": -0.11, "percent_on_the_guest": 0}, "lowest_empty_orbital": {"eV": 4.16, "percent_on_the_guest": 0}}}}, "DD-RSH-CAM": {"moments_and_shares": "Hirshfeld's and Voronoi's, in our DFT code", "nearest_atoms_of_the_replaced_atom_Å": {"O": [1.94, 1.94, 1.94, 1.94, 1.96, 1.96]}, "by_charge": {"+3": {"is_settled": false, "nearest_atoms_Å": {"O": [1.93, 1.96, 2.01, 2.04, 2.2, 2.5]}, "guest_off_its_site_Å": 0.18, "largest_move_of_a_host_atom_Å": 1.37, "the_cell's_moment_μB": 0, "highest_filled_orbital": {"eV": 0.04, "percent_on_the_guest": 0}, "lowest_empty_orbital": {"eV": 5.21, "percent_on_the_guest": 0}}, "+2": {"nearest_atoms_Å": {"O": [1.93, 1.94, 2.04, 2.05, 2.12, 2.16]}, "guest_off_its_site_Å": 0.3, "largest_move_of_a_host_atom_Å": 1.48, "the_cell's_moment_μB": 1, "moment_on_the_guest_μB": 0.0, "highest_filled_orbital": {"eV": -0.09, "percent_on_the_guest": 0}, "lowest_empty_orbital": {"eV": 4.11, "percent_on_the_guest": 1}}, "0": {"nearest_atoms_Å": {"O": [2.03, 2.03, 2.06, 2.06, 2.06, 2.25]}, "guest_off_its_site_Å": 0.01, "largest_move_of_a_host_atom_Å": 0.28, "the_cell's_moment_μB": 1, "moment_on_the_guest_μB": 0.01, "highest_filled_orbital": {"eV": -0.11, "percent_on_the_guest": 0}, "lowest_empty_orbital": {"eV": 3.61, "percent_on_the_guest": 3}}, "-1": {"nearest_atoms_Å": {"O": [2.04, 2.04, 2.04, 2.05, 2.1, 2.11]}, "guest_off_its_site_Å": 0.0, "largest_move_of_a_host_atom_Å": 0.14, "the_cell's_moment_μB": 0, "highest_filled_orbital": {"eV": -0.1, "percent_on_the_guest": 0}, "lowest_empty_orbital": {"eV": 5.14, "percent_on_the_guest": 0}}}}}, "structure": {"host": {"relaxed_in": "r²SCAN", "relaxed_by": "our DFT code", "origin_choice": 2, "cell": {"a": 3.778, "c": 9.58}, "sites": [["Ti", "4a", 0, 0.75, 0.125], ["O", "8e", 0, 0.25, 0.0823]], "starting_structure": "a measured one from the Crystallography Open Database"}, "defect_in_r²SCAN": {"supercell_vectors_Å": [[0.0, 0.0, 9.58], [-7.555, 7.555, 0.0], [-9.444, -1.889, 4.79]], "the_16_nearest_atoms_from_the_guest_by_charge_Å": {"+3, not settled": [["O", -1.86, -0.22, 0.48], ["O", 0.16, 1.91, -0.43], ["O", 0.27, -0.07, 2.01], ["O", 0.07, -0.12, -2.05], ["O", 0.82, -2.0, -0.35], ["O", 2.0, -1.45, 0.27], ["Ti", 0.09, 1.86, -2.38], ["Ti", -1.82, -0.06, 2.43], ["Ti", 0.15, -1.92, -2.51], ["Ti", 1.98, -0.08, 2.65], ["Ti", -3.71, -0.14, 0.04], ["Ti", 0.1, 3.75, 0.02], ["O", -1.79, 1.83, -2.77], ["O", -1.75, 1.81, 2.82], ["O", 1.99, 1.76, -2.75], ["O", 3.3, -1.93, -0.26]], "+1": [["O", -1.94, -0.02, 0.49], ["O", 0.22, 1.96, -0.47], ["O", 0.05, -1.96, -0.58], ["O", 1.99, -0.07, 0.45], ["O", 0.04, -0.07, 2.07], ["O", -0.64, 0.25, -2.21], ["Ti", -1.83, -0.08, 2.41], ["Ti", 1.92, -0.13, 2.38], ["Ti", 0.19, 2.04, -2.39], ["Ti", 0.0, -2.17, -2.45], ["O", -1.65, 1.27, -2.64], ["Ti", -3.76, -0.11, 0.05], ["Ti", 0.05, 3.77, 0.03], ["O", 1.95, 1.72, -2.77], ["Ti", 3.83, -0.09, 0.03], ["Ti", 0.07, -3.84, 0.0]], "-1": [["O", -0.02, 1.97, -0.47], ["O", 1.97, 0.0, 0.48], ["O", 0.0, -1.97, -0.48], ["O", -1.97, 0.01, 0.48], ["O", 0.01, 0.0, -2.11], ["O", 0.0, 0.0, 2.12], ["Ti", 0.0, 1.88, -2.41], ["Ti", 1.88, 0.0, 2.41], ["Ti", -1.89, 0.0, 2.41], ["Ti", 0.0, -1.89, -2.41], ["Ti", 0.0, -3.79, -0.02], ["Ti", 0.0, 3.79, -0.03], ["Ti", 3.79, 0.0, 0.03], ["Ti", -3.79, 0.0, 0.03], ["O", 1.88, 1.9, -2.8], ["O", -1.91, -1.88, 2.81]]}}}, "notes": {"on all the methods": ["Charges from +3 to −1 were calculated, in a supercell of 72 atoms whose images lie 9.6 Å apart. There, at one mean-value k-point, away from Γ, VASP relaxed 93 defect structures with PBEsol, and then, with r²SCAN, the best at each charge that the defect held. A relaxation stops, often at its first step in the second functional, once it is predicted to gain under 4 meV more in the first or 8 meV in the second (16 after its first step), and that gain is counted. One that runs out of steps may have up to 50 meV left. The size correction (after Kumagai and Oba) uses a static permittivity of 27 to 58 by axis. Of the structures in PBEsol, 40 began from random distortions, at charges of +3, +2, +1 and −1, and 32 of these came to no usable end. Where PBEsol left other forms near the best there, the lowest few were relaxed in r²SCAN too. Next, three in PBEsol began from the best structure of a nearby charge. Last, at +3 and +1, 26 in PBEsol began with two of the host's O atoms joined, which led to a lower state at a charge of +1. That stage, with its finds carried to nearby charges, lowered the first supercell's own state by 0.26 eV at +1.", "Only the nearest neighbours are listed, so longer bonds may be left out.", "Every value leaves out spin–orbit coupling, which in r²SCAN hardly changes the host's gap.", "The host was relaxed with its symmetry kept. On a coarser k-mesh that both codes took, VASP's gap with the supercell's PAW files differs from our DFT code's in HSE06 by −0.082 eV (−2.3%), and in DD-RSH-CAM by −0.095 eV (−2.1%). The conduction-band bottom is set by our DFT code's gap, so depths below it from VASP's cells would change by as much against VASP's own.", "DD-RSH-CAM's share of exact exchange comes from the electronic permittivity in r²SCAN, and wasn't made self-consistent. Fitted to the screening in the random-phase approximation on r²SCAN's bands, its inverse range is 1.39 Å⁻¹.", "The search can still miss a lower structure. In 91 settled defects of a random sample, twelve further random starting structures at each charge that they held lowered the least energy at some Fermi level by over 0.1 eV in 11, in r²SCAN's first supercell. The median of those falls was 0.4 eV (17% of the gap), and the largest 1.9 eV. Counting unstable charges too, 27 of 424 states fell by over 0.1 eV. This record's values include no such further random structures.", "At a charge of +1, the search's last stage replaced its earlier state, for a gain of under 0.5 eV. That earlier state could still be the lower in a larger supercell or a hybrid.", "To scale any error here, 0.1 eV is 2.8% of this crystal's gap in HSE06. The tests and other runs of ours that the methods' notes cite mostly used earlier builds of the programs."], "on r²SCAN": ["Aligned by the mean electrostatic potential, HSE06's valence-band top lies 0.63 eV below r²SCAN's, and its conduction-band bottom 0.49 eV above r²SCAN's, whose gap is 2.51 eV with the supercell's settings. Unless it is said below, a deep level stays put while those edges move, so its depth changes by that edge's shift.", "With r²SCAN, VASP also relaxed the states that are stable or nearly so in a larger supercell, of 144 atoms whose images lie 12.2 Å apart, and corrected them likewise. That changed their energies by +0.05 eV at +3, 0.00 eV at +2, −0.08 eV at +1, +0.02 eV at 0 with the hole trapped and +0.02 eV at −1. The results include those changes, while the structures and the relaxation that follows a capture are the first cell's. Any other charge takes the change of the nearest one that was repeated without a trapped carrier. Counting from the valence-band top, the first cell alone gave (+3/−1) at 0.73 eV. Not all of that is settled.", "The level (+1/−1) takes more than one electron at once (negative U), and there the charge 0 lies 0.13 eV higher with its hole self-trapped (and its self-interaction taken out).", "At a charge of −1, it has 6 O at 2.02 to 2.12 Å, where Ti had 6 O at 1.93 to 1.99 Å. At a charge of +1, it has 6 O at 2.00 to 2.31 Å, where Ti had 6 O at 1.93 to 1.99 Å, and one O atom has moved 0.8 Å off its site, and two O have formed a bond of 1.50 Å. At a charge of +3, it has 5 O at 1.93 to 2.19 Å, where Ti had 6 O at 1.93 to 1.99 Å (of which 1 O is now 2.49 Å away), and one O atom has moved 1.4 Å off its site, and two O have formed a bond of 1.45 Å.", "The following capture's numbers are only for information, and aren't settled, since one of its two states is never stable. At a charge of 0 the defect can capture an electron from the conduction-band bottom, which frees 3.03 eV. The atoms then move, by 2.1 amu^½ Å in mass-weighted distance, and give 1.07 eV to phonons, so the emission peaks at 1.96 eV. Of that relaxation, 0.28 eV is the correction for the cell's size, mostly for the ions' polarisation beyond it. The motion and its forces are only those within the cell. By the forces that set off that motion, the phonons' mean energy is 60 meV, and so the Huang–Rhys factor is 18. That makes the band 0.60 eV wide at half its height in the cold, and 0.66 eV at 300 K. The two states' parabolas cross 0.89 eV up, which is the classical barrier to capture without light. Any error in HSE06's gap passes into these energies. This capture is at the level (0/−1), 0.60 eV above the valence-band top and 3.03 eV below the conduction-band bottom. That isn't among the levels above, since the state at a charge of 0 misses being stable by 0.13 eV where it comes nearest. In that state the hole traps itself. 66% of its orbital is on one O. The O's 2 bonds to Ti, of 1.91 Å, lengthen by 0.14 Å, and its bond to Sc, of 2.11 Å, lengthens by 0.09 Å.", "Where Sc has a partly filled d or f shell, its levels are less sure, since r²SCAN misplaces such a shell.", "At a charge of +3, but for the move of the valence-band top to HSE06's, holes are bound hardly more deeply than in the perfect crystal, if at all, and may lie on the host. So that charge isn't counted. Whether a charge more positive than +1 is stable isn't known, since that turns on an energy that this method can't give.", "These numbers aren't settled, and are only for information. With the Fermi level at the valence-band top, the formation energy came out at −0.20 eV at a charge of +3 and 0.55 eV at +2. Counted from the valence-band top, the runs put the level (+3/+1) at 0.72 eV.", "With the Fermi level at the valence-band top, the formation energy is 2.09 eV at a charge of 0. By these runs that charge is never stable.", "O₂ is taken as no richer than at 1000 K and 1 bar, and all else is at 0 K. With the Fermi level less than 0.94 eV below the conduction-band bottom its energy is below zero, so it would form until it had pushed the Fermi level back.", "In such a compound of Ti, HSE06's gap may be too wide as well as too narrow, and the levels' depths err with it. The edges' error also passes into the formation energies of charged states, and of those with a shallow or localised carrier.", "The chemical potentials rest on energies at 0 K in r²SCAN, by our DFT code, of the elements, the host and any competing phases, each relaxed within its symmetry and searched for lower magnetic states in small cells. Those phases were picked from lists of known and predicted crystals by earlier calculations and learned potentials' estimates, so one may have been missed. Unmeasured cells that seem to be only the host with a little of the guest weren't counted.", "The potentials depend on a compound of which our lists have no measured structure. If it isn't really so stable, the defect would usually cost less.", "This Sc has no valence electron left to give once the defect's charge is −1, so at +1 and +3 the further holes are on the host's atoms."], "on HSE06": ["Our DFT code then relaxed the perfect cell and six of the defect's structures in HSE06, on the same lattice. The perfect cell's atoms moved by up to 0.01 Å, which gained 0.06 eV, and the defect's structures were given the same moves beforehand. The valence-band top and the gap of 3.67 eV are HSE06's by our DFT code for the crystal's own cell, whose atoms were relaxed likewise, but on a k-mesh and with its symmetry kept. That widened the gap by 0.04 eV.", "The study in r²SCAN has these doubts. At a charge of +3, but for the move of the valence-band top to HSE06's, holes are bound hardly more deeply than in the perfect crystal, if at all, and may lie on the host. So that charge isn't counted. Whether a charge more positive than +1 is stable isn't known, since that turns on an energy that this method can't give. The hybrid started only from its structures and what those became in the other hybrid, so a level beside a charge of +3 isn't settled here either.", "At a charge of +3, some of the holes are in a bond between the host's own O atoms. In HSE06 the lowest such bond that we found in the perfect crystal, calculated likewise, has its own level (+2/0) 0.83 eV above the valence-band top. The defect's state in HSE06 lies only 0.06 eV lower than it would with such holes in such bonds far away, so they are taken as the host's, and that method counts no charge from +3 up. Whether a charge more positive than +1 is stable isn't known.", "At each structure's end our DFT code searched for a lower electronic state, with the net spin free. The atoms were held in that search, so it can miss a state that is lower only once they have moved. For the states that count it found none more than 0.03 eV lower.", "At a charge of +2 the defect was also relaxed from the structure and spin that it has in DD-RSH-CAM, which gave no clearly lower state that it holds tightly.", "With r²SCAN, VASP also relaxed the states that are stable or nearly so in a larger supercell, of 144 atoms whose images lie 12.2 Å apart, and corrected them likewise. That changed their energies by +0.05 eV at +3, 0.00 eV at +2, −0.08 eV at +1, +0.02 eV at 0 and +0.02 eV at −1. HSE06 wasn't run in that cell, and its energies at those charges are given the same changes. Any other charge takes the change of the nearest one that was repeated without a trapped carrier. Where its own hole is spread and not trapped, that state takes the change of the one without it.", "As the Fermi level rises through the gap, the defect's charge seems to go from +3 to +1, then −1. (+3/+1) isn't settled, and came out 0.86 eV above the valence-band top and 2.81 eV below the conduction-band bottom. It takes more than one electron at once, but there the charge +2 lies 0.02 eV higher, so near that a negative U isn't shown. (+1/−1) lies 0.97 eV above the valence-band top and 2.70 eV below the conduction-band bottom. It takes more than one electron at once (negative U), and there the charge 0 lies 0.21 eV higher.", "Counting from the valence-band top, the study from r²SCAN's energies, in HSE06's gap of 3.63 eV on r²SCAN's structure, has (+3/+1) at 0.72 eV; (+1/−1) at 0.73 eV. Not all of that study's levels are settled.", "At a charge of −1, it has 6 O at 2.04 to 2.11 Å, where Ti had 6 O at 1.94 to 1.97 Å. At a charge of +1, it has 6 O at 2.01 to 2.33 Å, where Ti had 6 O at 1.94 to 1.97 Å, and one O atom has moved 0.8 Å off its site, and two O have formed a bond of 1.45 Å. At a charge of +3, it has 5 O at 1.92 to 2.19 Å, where Ti had 6 O at 1.94 to 1.97 Å (of which 1 O is now 2.49 Å away), and one O atom has moved 1.4 Å off its site, and two O have formed a bond of 1.41 Å.", "The defect's own relaxation in HSE06 gained 0.17 eV at +3, 0.20 eV at +2, 0.09 eV at +1, 0.04 eV at 0 and 0.01 eV at −1.", "The following capture's numbers are only for information, and aren't settled, since one of its two states isn't counted as stable. At a charge of 0 the defect can capture an electron from the conduction-band bottom, which frees 2.91 eV. The atoms then move, by 2.4 amu^½ Å in mass-weighted distance, and give 1.46 eV to phonons, so the emission peaks at 1.45 eV. Of that relaxation, 0.29 eV is the correction for the cell's size, mostly for the ions' polarisation beyond it. The motion and its forces are only those within the cell. By the forces that set off that motion, the phonons' mean energy is 59 meV, and so the Huang–Rhys factor is 25. That makes the band 0.69 eV wide at half its height in the cold, and 0.77 eV at 300 K. The two states' parabolas cross 0.36 eV up, which is the classical barrier to capture without light. Any error in HSE06's gap passes into these energies. This capture is at the level (0/−1), 0.76 eV above the valence-band top and 2.91 eV below the conduction-band bottom. That isn't among the levels above, since the state at a charge of 0 misses being stable by 0.21 eV where it comes nearest. In that state, with one unpaired electron and 80% of the atoms' spin on one O, it has 6 O at 2.03 to 2.25 Å, where Ti had 6 O at 1.94 to 1.97 Å.", "Where Sc has a partly filled d or f shell, its levels are less sure, since its starting structures and spins come from semilocal functionals, and a hybrid too can misplace such a shell.", "In such a compound of Ti, HSE06's gap may be too wide as well as too narrow, and the levels' depths err with it.", "This Sc has no valence electron left to give once the defect's charge is −1, so at +1 and +3 the further holes are on the host's atoms."], "on DD-RSH-CAM": ["Our DFT code then relaxed the perfect cell and six of the defect's structures in DD-RSH-CAM, on the same lattice. The perfect cell's atoms moved by up to 0.02 Å, which gained 0.19 eV, and the defect's structures were given the same moves beforehand. The valence-band top and the gap of 4.66 eV are DD-RSH-CAM's by our DFT code for the crystal's own cell, whose atoms were relaxed likewise, but on a k-mesh and with its symmetry kept. That widened the gap by 0.09 eV. DD-RSH-CAM's share of exact exchange falls from 100% at short range to 17% at long range, which is the inverse of the crystal's electronic permittivity, and is half way between at 0.3 Å. Where a band edge is made of d levels whose shell isn't full, DD-RSH-CAM's gap can be far too wide: by 1 to 3 eV in the monoxides from MnO to NiO (Liu et al., 2020, J. Phys.: Condens. Matter 32, 015502). In our tests it is 0.7 eV too wide in TiO₂, whose shell is empty, and in LiCoO₂, whose cobalt has no moment, it is 6.5 eV where HSE06 gives 4.2.", "The study in r²SCAN has these doubts. At a charge of +3, but for the move of the valence-band top to HSE06's, holes are bound hardly more deeply than in the perfect crystal, if at all, and may lie on the host. So that charge isn't counted. Whether a charge more positive than +1 is stable isn't known, since that turns on an energy that this method can't give. The hybrid started only from its structures and what those became in the other hybrid, so a level beside a charge of +3 isn't settled here either.", "At a charge of +3, some of the holes are in a bond between the host's own O atoms. In DD-RSH-CAM the lowest such bond that we found in the perfect crystal, calculated likewise, has its own level (+2/0) 1.30 eV above the valence-band top. The defect's state in DD-RSH-CAM lies only 0.06 eV lower than it would with such holes in such bonds far away, so they are taken as the host's, and that method counts no charge from +3 up. Whether a charge more positive than +2 is stable isn't known.", "At each structure's end our DFT code searched for a lower electronic state, with the net spin free. The atoms were held in that search, so it can miss a state that is lower only once they have moved. For the states that count it found none more than 0.03 eV lower.", "At a charge of +2 the defect was also relaxed from the structure and spin that it has in HSE06, which gave no clearly lower state that it holds tightly.", "With r²SCAN, VASP also relaxed the states that are stable or nearly so in a larger supercell, of 144 atoms whose images lie 12.2 Å apart, and corrected them likewise. That changed their energies by +0.05 eV at +3, 0.00 eV at +2, −0.08 eV at +1, +0.02 eV at 0 and +0.02 eV at −1. DD-RSH-CAM wasn't run in that cell, and its energies at those charges are given the same changes. Any other charge takes the change of the nearest one that was repeated without a trapped carrier. Where its own hole is spread and not trapped, that state takes the change of the one without it.", "As the Fermi level rises through the gap, the defect's charge seems to go from +3 to +2, then 0, then −1. (+3/+2) isn't settled, and came out 1.11 eV above the valence-band top and 3.55 eV below the conduction-band bottom. (+2/0) lies 1.47 eV above the valence-band top and 3.19 eV below the conduction-band bottom. It takes more than one electron at once, but there the charge +1 lies 0.08 eV higher, so near that a negative U isn't shown. (0/−1) lies 1.55 eV above the valence-band top and 3.11 eV below the conduction-band bottom.", "Counting from the valence-band top, the study from r²SCAN's energies, in HSE06's gap of 3.6 eV, has (+3/+1) at 0.72 eV; (+1/−1) at 0.73 eV. That puts (+3/+1) 2.92 eV and (+1/−1) 2.90 eV below HSE06's conduction-band bottom. Not all of that study's levels are settled.", "At a charge of −1, it has 6 O at 2.04 to 2.11 Å, where Ti had 6 O at 1.94 to 1.96 Å. At a charge of 0, with one unpaired electron and 84% of the atoms' spin on one O, it has 6 O at 2.03 to 2.25 Å, where Ti had 6 O at 1.94 to 1.96 Å. At a charge of +2, with one unpaired electron and 94% of the atoms' spin on two O, it has 6 O at 1.93 to 2.16 Å, where Ti had 6 O at 1.94 to 1.96 Å, and lies 0.3 Å off the site, and one O atom has moved 1.5 Å off its site, and two O have formed a bond of 1.29 Å. At a charge of +3, it has 5 O at 1.93 to 2.20 Å, where Ti had 6 O at 1.94 to 1.96 Å (of which 1 O is now 2.50 Å away), and one O atom has moved 1.4 Å off its site, and two O have formed a bond of 1.39 Å.", "At a charge of +1 it can rearrange, but the best such structure that was found misses being stable by 0.08 eV where it comes nearest: it has 6 O at 2.01 to 2.33 Å, where Ti had 6 O at 1.94 to 1.96 Å, and one O atom has moved 0.9 Å off its site, and two O have formed a bond of 1.44 Å.", "The defect's own relaxation in DD-RSH-CAM gained 0.36 eV at +3, 0.47 eV at +2, 0.18 eV at +1, 0.09 eV at 0 and 0.02 eV at −1.", "At a charge of 0 the defect can capture an electron from the conduction-band bottom, which frees 3.11 eV. The atoms then move, by 2.6 amu^½ Å in mass-weighted distance, and give 1.64 eV to phonons, so the emission peaks at 1.47 eV. Of that relaxation, 0.31 eV is the correction for the cell's size, mostly for the ions' polarisation beyond it. The motion and its forces are only those within the cell. By the forces that set off that motion, the phonons' mean energy is 59 meV, and so the Huang–Rhys factor is 28. That makes the band 0.74 eV wide at half its height in the cold, and 0.81 eV at 300 K. The two states' parabolas cross 0.33 eV up, which is the classical barrier to capture without light. Any error in DD-RSH-CAM's gap passes into these energies. Stiff modes rule the phonons' mean energy, so the Huang–Rhys factor is a lower bound. This hybrid's light, as it's calculated here, wasn't checked against measurement.", "Where Sc has a partly filled d or f shell, its levels are less sure, since its starting structures and spins come from semilocal functionals, and a hybrid too can misplace such a shell.", "The search can miss holes that are trapped on separate anions, and the hybrid was given a further start for them only where its notes say so, on one choice of atoms. So a state with several holes may lie lower than any here, by some tenths of an eV or more, which would move or add levels on the valence band's side.", "At a charge of +2, some of the holes are in a bond between the host's own O atoms. In DD-RSH-CAM the lowest such bond that we found in the perfect crystal, calculated likewise, has its own level (+2/0) 1.30 eV above the valence-band top. To move two of the defect's holes into one far away would cost 0.36 eV at +2.", "This Sc has no valence electron left to give once the defect's charge is −1, so at +3 the further holes are on the host's atoms."]}, "run_times": ["HSE06 single point, with a search for lower states, in our DFT code, 2 runs (72 atoms): 100 to 349 s each on 8 vCPUs (AMD EPYC).", "HSE06 relaxation, with a search for lower states, in our DFT code, 7 runs (72 atoms): 170 to 1,588 s each on 8 vCPUs (AMD EPYC, Intel Xeon).", "HSE06 band edges of the host in our DFT code (6 atoms): 8 s on 16 vCPUs (AMD EPYC).", "HSE06 relaxation of the host's own cell in our DFT code (6 atoms): 70 s on 8 vCPUs (Intel Xeon).", "HSE06 band edges of the host in our DFT code (6 atoms): 18 s on 8 vCPUs (AMD EPYC).", "DD-RSH-CAM single point, with a search for lower states, in our DFT code, 2 runs (72 atoms): 353 to 396 s each on 8 vCPUs (AMD EPYC, Intel Xeon).", "DD-RSH-CAM relaxation, with a search for lower states, in our DFT code, 8 runs (72 atoms): 197 to 1,929 s each on 8 vCPUs (AMD EPYC, Intel Xeon).", "DD-RSH-CAM band edges of the host in our DFT code (6 atoms): 13 s on 16 vCPUs (AMD EPYC).", "DD-RSH-CAM relaxation of the host's own cell in our DFT code (6 atoms): 35 s on 8 vCPUs (AMD EPYC).", "DD-RSH-CAM band edges of the host in our DFT code (6 atoms): 32 s on 8 vCPUs (AMD EPYC).", "HSE06 single point of a reference in our DFT code, 2 runs (2 atoms): 34 to 37 s each on 8 vCPUs (AMD EPYC).", "r²SCAN single point, with a search for lower states, in our DFT code, 4 runs (72 atoms): 30 to 135 s each on 8 vCPUs (AMD EPYC, Intel Xeon).", "r²SCAN single point of a reference in our DFT code, 2 runs (2 atoms): 6 to 11 s each on 8 vCPUs (AMD EPYC)."]}